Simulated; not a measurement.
{"formula": "Mg2Mn3O8", "space_group": "Pmn2_1", "property": "effective masses", "method": {"name": "r²SCAN+U without spin–orbit coupling or phonons, as the bare bands' conductivity masses, averaged over each edge's carriers at 300 K", "program": "The DFT code and BoltzTraP2 26.3.1"}, "notes": ["A carrier's mass is the harmonic mean over directions.", "The distance to the next band is the least at one k-point, among the states within 0.1 eV of the edge.", "A density-of-states mass is that of one band with both spins which would hold as many carriers.", "The moments are held in their order, which a real crystal may have lost at 300 K. Another order, even of nearly the same energy, can halve or double a heavy mass.", "These masses can depend strongly on the U, and with the same U two codes differed by a quarter in one of our tests. Real carriers in such a crystal may hop as small polarons, which are left out.", "Coordinates of k are in the reciprocal axes of the conventional cell.", "The remaining notes are on the crystal's structure and ground state.", "In our tests on oxides, the gap in r²SCAN with a U missed measured ones by 0.5 eV on average, and was about as often too wide as too narrow.", "r²SCAN+U can choose the wrong magnetic order, or give one to a crystal that really has none."], "caution": "Some of these results are doubtful; see the notes after them.", "structure": {"cell": {"a": 5.762, "b": 4.894, "c": 9.37}, "sites": [["Mg", "2a", 0, 0.1759, 0], ["Mg", "2a", 0, 0.1825, 0.4038], ["Mn", "2a", 0, 0.8172, 0.681], ["Mn", "4b", 0.2403, 0.6748, 0.184], ["O", "2a", 0, 0.1504, 0.7893], ["O", "2a", 0, 0.4856, 0.5754], ["O", "2a", 0, 0.5499, 0.0713], ["O", "2a", 0, 0.8202, 0.2911], ["O", "4b", 0.2207, 0.0095, 0.5647], ["O", "4b", 0.2368, 0.6486, 0.7863]], "relaxed_in": "r²SCAN+U (U = 1.7 eV on Mn)", "starting_structure": "a calculated one from the Alexandria database"}, "values": {"electron_mass_mₑ": 2.1, "electron_masses_by_direction_mₑ": {"along a": 1.2, "along c": 2.5, "along b": 4.3}, "electron_density_of_states_mass_mₑ": 3.0, "effective_density_of_conduction_states_at_300_K_per_cm3": 1.3e+20, "conduction_bottom_at": "near k = (0.47, 0.33, 0)", "distance_to_the_next_conduction_band_of_its_spin_eV": 0.0, "distance_to_the_conduction_bottom_of_the_other_spin_eV": 0.51, "hole_mass_mₑ": 13, "hole_masses_by_direction_mₑ": {"along b": 8.2, "along a": 14, "along c": 24}, "hole_density_of_states_mass_mₑ": 11, "effective_density_of_valence_states_at_300_K_per_cm3": 9.7e+20, "valence_top_at": "near k = (0.3, 0.5, 0)", "distance_to_the_next_valence_band_of_its_spin_eV": 0.0, "distance_to_the_valence_top_of_the_other_spin_eV": 0.21}, "ground_state": {"method": "r²SCAN+U", "program": "dft", "energy_above_hull_meV_per_atom": 0, "magnetic_order": "ferromagnetic"}, "notes_on_the_results": {"on_the_method": {"known_error": "We have no test on magnets or on bands as narrow as its holes', whose masses depend strongly on the functional and the U, and whose real carriers often hop as small polarons."}}, "run_times": {"this_property": ["r²SCAN+U single point with band energies, 9 runs (26 atoms, 144 k-points, spin-polarised): from 20 s (bands at 1 k-point) to 2.9 min (bands at 160 k-points) on 16 vCPUs, summing to 11 min.", "BoltzTraP2, band interpolation and Boltzmann transport (26 atoms, 14 bands, 608 irreducible k-points): 21 s on 4 vCPUs (AMD EPYC).", "Together these used 3.0 vCPU-hours."]}}